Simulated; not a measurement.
{"formula": "NaTaS3", "space_group": "C2/c", "property": "spin–orbit splittings at the band edges", "method": {"name": "r²SCAN with spin–orbit coupling", "program": "dft", "known_error": "In our tests on 11 semiconductors with no atom heavier than tellurium, r²SCAN's split-off energies were typically 5% under the measured ones (in Carrier and Wei, arXiv:cond-mat/0403409), while its gaps are usually too narrow, and its spin splittings have had only one test against measurement (Sakano et al., arXiv:1205.3005)."}, "notes": ["The bands, and so the gap, were made self-consistent with spin–orbit coupling, with no atom moved.", "The crystal has an inversion, which with time reversal keeps every level twofold, so no band's spins are split.", "Coordinates of k are in the reciprocal axes of the conventional cell.", "The remaining notes are on the crystal's structure and ground state.", "The gap in r²SCAN is typically 20 to 30% too narrow, by our tests."], "caution": "The crystal's structure or ground state is in some doubt; see the notes after the results.", "structure": {"cell": {"a": 13.45, "b": 10.802, "c": 6.343, "beta": 99}, "sites": [["Na", "4e", 0, 0.1126, 0.25], ["Na", "4e", 0, 0.7255, 0.25], ["Ta", "8f", 0.2446, 0.0787, 0.0294], ["S", "8f", 0.1372, 0.0712, 0.6468], ["S", "8f", 0.1476, 0.2552, 0.1041], ["S", "8f", 0.1481, 0.4351, 0.6442]], "relaxed_in": "r²SCAN", "starting_structure": "a calculated one from the Alexandria database"}, "values": {"r²SCAN_gap_without_the_coupling_eV": 1.71, "r²SCAN_gap_with_the_coupling_eV": 1.67, "valence_top_at": "Γ", "conduction_bottom_at": "near k = (0.2, 0.37, −0.49)", "valence_spin_splitting_meV": 0, "valence_spin_splitting_coefficient_α_eV_Å": 0, "conduction_spin_splitting_meV": 0, "conduction_spin_splitting_coefficient_α_eV_Å": 0}, "ground_state": {"method": "r²SCAN", "program": "dft", "energy_above_hull_meV_per_atom": 21, "magnetic_order": "none"}, "notes_on_the_results": {"notes": ["Without the coupling, neither edge is a threefold level that lies clear of the other bands, so no split-off energy is given.", "The remaining notes are on the crystal's structure and ground state.", "The crystal lies 21 meV per atom above another structure of this formula, one from our own calculations in space group R-3."]}, "run_times": {"this_property": ["r²SCAN+SOC single point with band energies (20 atoms, 30 k-points, with a search for the band edges over many further k-points): 27 s on 16 vCPUs (Intel Xeon)."]}}